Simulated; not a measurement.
{"formula": "Ti7NbN8", "space_group": "Fm-3m", "property": "dilute substitutional solute", "of": {"solute": "Al"}, "method": {"name": "r²SCAN supercell, relaxed in a fixed cell and corrected for its strain", "program": "dft", "known_error": "In pure non-magnetic metals, plain r²SCAN missed 22 measured heats of solution by 0.13 eV on average and up to 0.5, 32 changes of volume by 0.6 Å³ and up to 3.8, with transition metals' the worst, and 18 bindings with a vacancy by 0.07 eV and up to 0.2, and all three heats at saturation were 0.3 to 0.7 eV too high; no compound was checked."}, "notes": ["One atom of Al took the place of one of Nb or Ti or N in a supercell of 96 atoms that repeats every 10.4 Å, and the atoms were relaxed in the fixed cell. Each of five unlike sites was calculated.", "No site between the atoms was calculated. Each relaxation kept its starting symmetry, so a lower form with less would have been missed. Zero-point motion and the entropy of vibrations are left out.", "An element's sites are numbered in the order in which the structure lists them."], "values": {"replaces": "Nb", "heat_of_solution_from_its_element_eV": -1.78, "chemical_potential_of_the_replaced_atom_for_that_heat_from_its_element_eV": -1.65, "heat_of_solution_at_saturation_eV": 0.45, "change_of_volume_Å3_per_solute_atom": -4.7}, "structure": {"cell": {"a": 8.515}, "sites": [["Ti", "4a", 0, 0, 0], ["Ti", "24d", 0, 0.25, 0.25], ["Nb", "4b", 0.5, 0.5, 0.5], ["N", "8c", 0.25, 0.25, 0.25], ["N", "24e", 0.2461, 0, 0]], "relaxed_in": "r²SCAN", "starting_structure": "an ordered model of a disordered alloy, made by putting other elements into a structure from the Materials Project or the Crystallography Open Database and relaxing it with the learned potential PET-OMat"}, "ground_state": {"method": "r²SCAN", "program": "dft", "energy_above_hull_meV_per_atom": 27, "magnetic_order": "none"}, "notes_on_the_results": {"notes": ["Its heat of solution on Nb is −1.78 eV, counted from fcc Al (space group Fm-3m), so dissolving it gives off heat. That is for the growth of the host that favours the solute most, with a chemical potential, counted from the element at 0 K, of −1.65 eV for Nb, in equilibrium with N₂ gas at 1000 K and 1 bar and solid TiN from the Materials Project. It would be −1.38 eV on Ti1, −1.22 eV on Ti2, 6.57 eV on N1 and 6.71 eV on N2, in the growth that favours each. So those differences aren't site preferences. In a growth in which the host is poorest in Nb, the Al prefers the site of Nb to that of Ti1 by 0.41 eV. In a growth in which the host is poorest in Ti, the Al prefers the site of Nb to that of Ti1 by 0.41 eV. In a growth in which the host is poorest in N, the Al prefers the site of Nb to that of Ti1 by 0.41 eV. At saturation the heat on Nb is 0.45 eV, with chemical potentials, counted from the elements at 0 K, of −1.07 eV for Al and −0.48 eV for Nb, in equilibrium with solid TiN from the Materials Project and solid AlN from the Materials Project. The higher that is, the less dissolves. The host lies 27 meV per atom above its competing phases, which set the chemical potentials. Its own atoms' are on average that much higher, and one element's may be several times that, which would shift the heats.", "Relaxing moves the nearest atoms: 6 N by 0.11 Å inwards on average. By the cell's stress and the host's bulk modulus, each atom of Al would shrink the crystal by 4.7 Å³, or 49% of a mean atom's volume. For the fixed cell's strain, 0.01 eV has been taken off its energy there. No moment was put on the solute."]}, "run_times": {"this_property": ["Choice of a supercell: 2 s on 16 vCPUs (AMD EPYC).", "r²SCAN single point, 3 runs (16 atoms, 1,080 k-points): 63 to 65 s each on 4 vCPUs (AMD EPYC), summing to 3.2 min.", "r²SCAN single point, 10 runs (96 atoms): from 60 s (3×3×3 k-mesh, spin-polarised) to 6.0 min (180 k-points) on 16 vCPUs (AMD EPYC), summing to 29 min.", "r²SCAN relaxation in a fixed cell, 10 runs (96 atoms, 3×3×3 k-mesh): from 48 s (4 steps) to 2.4 min (6 steps) on 16 vCPUs (AMD EPYC), summing to 14 min.", "Together these used 12 vCPU-hours.", "Its runs, timed or not, include those on the perfect crystal, but not any shared ones behind its elements' energies and its competing phases."]}}